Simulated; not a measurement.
{"formula": "CuMg(SeO4)2", "space_group": "P2_1/c", "property": "electric field gradients and quadrupole couplings", "method": {"name": "r²SCAN+U (U = 3 eV on Cu)", "program": "dft", "known_error": "In our tests on 74 crystals, none a known magnet or with a U, 83 quadrupole couplings lay typically 10% from the measured ones, but small ones can be far off, and in four salts with nearly degenerate d orbitals Fe's Mössbauer splittings were mostly 1.6 to 3 times too large."}, "notes": ["The gradients are for atoms at rest. Vzz is the tensor's principal value of largest size. A coupling is the size of eQVzz/h, for the isotope's tabulated quadrupole moment Q (Stone, IAEA, INDC(NDS)-0833, 2021). A site's number counts its element's sites in the structure's order.", "The gradients are those of the magnetic state, whose order, uneven filling of the orbitals or slight distortion can give a site a gradient or an asymmetry that the structure's symmetry forbids. Where it makes a site's atoms differ, the largest is given. An NQR line leaves out the hyperfine field of that order, which would split it.", "The remaining notes are on the crystal's structure and ground state.", "In our tests on ten oxides and oxychlorides of divalent Cu, the gap in r²SCAN with a U missed measured ones by 0.4 eV on average, and was from 1.0 too narrow to 0.4 too wide.", "r²SCAN+U can choose the wrong magnetic order, or give one to a crystal that really has none."], "caution": "The crystal's structure or ground state is in some doubt; see the notes after the results.", "values": {"sites": {"Cu": {"Vzz_1e21_V_per_m2": -17.0, "asymmetry": 0.12, "Vzz_axis": "at 85° to its shortest bond (to O)", "isotope": "63Cu", "quadrupole_coupling_size_MHz": 90.5, "highest_NQR_line_MHz": 45.4}, "Mg": {"Vzz_1e21_V_per_m2": -1.13, "asymmetry": 0.67, "isotope": "25Mg", "quadrupole_coupling_size_MHz": 5.45, "highest_NQR_line_MHz": 1.52}, "Se": {"Vzz_1e21_V_per_m2": -3.73, "asymmetry": 0.58}, "O1": {"Vzz_1e21_V_per_m2": 17.7, "asymmetry": 0.16, "isotope": "17O", "quadrupole_coupling_size_MHz": 11.0, "highest_NQR_line_MHz": 3.27}, "O2": {"Vzz_1e21_V_per_m2": 16.9, "asymmetry": 0.46, "isotope": "17O", "quadrupole_coupling_size_MHz": 10.4, "highest_NQR_line_MHz": 3.02}, "O3": {"Vzz_1e21_V_per_m2": 17.7, "asymmetry": 0.33, "isotope": "17O", "quadrupole_coupling_size_MHz": 11.0, "highest_NQR_line_MHz": 3.22}, "O4": {"Vzz_1e21_V_per_m2": 18.3, "asymmetry": 0.11, "isotope": "17O", "quadrupole_coupling_size_MHz": 11.3, "highest_NQR_line_MHz": 3.38}}}, "structure": {"cell": {"a": 5.01, "b": 8.857, "c": 8.077, "beta": 122.76}, "sites": [["Cu", "2a", 0, 0, 0], ["Mg", "2d", 0.5, 0, 0.5], ["Se", "4e", 0.1886, 0.1833, 0.7274], ["O", "4e", 0.1497, 0.6346, 0.9667], ["O", "4e", 0.1798, 0.1276, 0.2447], ["O", "4e", 0.2486, 0.1216, 0.937], ["O", "4e", 0.4874, 0.1281, 0.714]], "relaxed_in": "r²SCAN+U (U = 3 eV on Cu)", "starting_structure": "a guess, made by putting other elements into another crystal's structure, and relaxing or resizing it with learned potentials"}, "ground_state": {"method": "r²SCAN+U", "program": "dft", "energy_above_hull_meV_per_atom": 0, "magnetic_order": "antiferromagnetic"}, "notes_on_the_results": {"notes": ["Among the atoms of Cu, Vzz lies along 2 different directions.", "By Löwdin's projections, Cu's d orbitals hold 9.22 electrons, and dxy + dx²−y² − (dxz + dyz)/2 − dz² is −0.70, with z along the axis of Vzz. These counts move charge from anions to cations, so they compare only between sites with like neighbours, and to about 0.03 electron. A positive imbalance makes Vzz more positive, but uneven p orbitals, which aren't counted, often outweigh it.", "The remaining notes are on the crystal's structure and ground state.", "The electrons with a U may settle in several states, and this is the lowest that a search found in this cell."]}, "run_times": {"this_property": ["r²SCAN+U single point with electric field gradients (24 atoms, 144 k-points, spin-polarised): 69 s on 16 vCPUs (AMD EPYC).", "r²SCAN+U single point (24 atoms, 144 k-points, spin-polarised): 74 s on 16 vCPUs (AMD EPYC).", "Together these used 38 vCPU-minutes."]}}